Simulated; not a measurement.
{"formula": "Cu(NH3)2Br", "space_group": "C2/c", "property": "surface energy and band edges", "of": {"face": "(0 0 1)", "termination": "H, with half a plane of Cu at 0.09 Å and NH at 0.53 Å beneath it as cut"}, "method": {"name": "r²SCAN+rVV10 on a slab, with HSE06 for the band edges that are marked so", "program": "dft", "known_error": "In our tests on ten faces, ionisation energies were on average 0.4 eV off in HSE06 and 0.8 in r²SCAN, and up to 1.1 and 1.7 too low (MgO), and seven faces' affinities 0.3 and 0.4 eV off on average, and up to 0.9 and 1.2; the surface energy is untested."}, "notes": ["The band edges are the crystal's own, and leave out the face's states in the gap.", "Layers, chains or molecules can stay where the learned potential left them, with forces under the limit, so the outer atoms' moves are unsure.", "The cut isn't flat, but goes round some atoms.", "The slab is bare and stoichiometric. A learned potential (PET-OMat) chose its cut and starting positions, from which r²SCAN+rVV10 relaxed it, with its middle held. A reconstruction may have been missed.", "The remaining notes are on the crystal's structure and ground state.", "r²SCAN+rVV10 puts Cu's and Ag's filled d levels too high, so such a compound's gap is typically 0.6 to 1.1 eV too narrow, and can close."], "caution": "Some of these results are doubtful; see the notes after them.", "structure": {"cell": {"a": 6.652, "b": 12.671, "c": 5.655, "beta": 114.31}, "sites": [["Cu", "4a", 0, 0, 0], ["N", "8f", 0.1731, 0.1236, 0.0924], ["H", "8f", 0.0856, 0.1915, 0.0773], ["H", "8f", 0.216, 0.3806, 0.7172], ["H", "8f", 0.2383, 0.3689, 1.0181], ["Br", "4e", 0, 0.3701, 0.25]], "relaxed_in": "r²SCAN+rVV10", "starting_structure": "a measured one from the Crystallography Open Database", "slab": {"atoms": 160, "thickness_A": 20.6, "surface_cell": {"a": 7.16, "b": 11.82, "gamma": 85.3}}}, "values": {"surface_energy_J_per_m2": 0.34, "ionisation_energy_eV": 3.67, "electron_affinity_eV": 1.35, "ionisation_energy_hse06_eV": 4.47, "electron_affinity_hse06_eV": 0.98, "gap_at_face_eV": 2.06, "filled_surface_states_above_valence_top_eV": 0.25, "tensile_surface_stress_averaged_over_directions_N_per_m": 0.1, "outer_atoms_move_out_from_slab_middle_A": {"H": {"least": -0.85, "greatest": 0.58}}}, "ground_state": {"method": "r²SCAN+rVV10", "program": "dft", "energy_above_hull_meV_per_atom": 21, "magnetic_order": "none"}, "notes_on_the_results": {"notes": ["Relaxing moves Cu atoms by up to 2.2 Å, so the values are of a face that has rearranged, and may no longer end as it was cut.", "The cut breaks 2.4 Cu–N (1.89 Å) bonds per nm², besides 9.5 H–Br (2.44 Å) and 2.4 Cu–Cu (2.83 Å) contacts, for the two new faces together."]}, "run_times": {"this_property": ["The learned potential PET-OMat, first guess at the structure, which DFT may not use (20 atoms): 11 s on 4 vCPUs (AMD EPYC).", "The learned potential PET-OMat, screening and relaxations of candidate slabs, 3 runs (at most 128 atoms): from 2.8 min (1 face) to 17 min (13 faces) on 16 vCPUs (AMD EPYC), summing to 27 min.", "r²SCAN+rVV10 relaxation in a fixed cell, 6 runs (cell with vacuum): from 14 s (40 atoms, 9 k-points, 5 steps) to 3.0 min (120 atoms, 6 k-points, 8 steps) on 16 vCPUs (Intel Xeon), summing to 7.6 min.", "r²SCAN+rVV10 single point, 9 runs: from 11 s (40 atoms, 16 k-points, cell with vacuum) to 1.7 min (160 atoms, 6 k-points, cell with vacuum) on 16 vCPUs (Intel Xeon), summing to 4.8 min.", "r²SCAN+rVV10 single point, 3 runs: from 12 s (20 atoms, 4×4×4 k-mesh) to 25 s (20 atoms, 60 k-points) on 4 vCPUs, summing to 50 s.", "r²SCAN+rVV10 single point with band energies, 3 runs (cell with vacuum): from 32 s (60 atoms, 12 k-points, bands at 29 k-points) to 3.0 min (160 atoms, 6 k-points, bands at 17 k-points) on 16 vCPUs (Intel Xeon), summing to 4.5 min.", "r²SCAN+rVV10 single point with band energies, 2 runs (20 atoms, bands at 1 k-point): 9 s (36 k-points) and 13 s (48 k-points) on 4 vCPUs (Intel Xeon).", "HSE06 single point with band energies (20 atoms, 48 k-points, bands at 1 k-point): 24 s on 16 vCPUs (Intel Xeon).", "HSE06 single point, 3 runs (cell with vacuum): from 20 s (40 atoms, 6 k-points) to 4.0 min (120 atoms, 4 k-points) on 16 vCPUs, summing to 5.0 min.", "Together these used 13 vCPU-hours.", "These runs were for 3 cuts of its faces together."]}}